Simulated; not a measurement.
{"step": "Al(N(CH3)3)* → Al* + N(CH3)3*", "face": "Pt(111)", "about": "Part of a network of reactions for the thermal atomic layer deposition of Pt on itself. The slab was cut from the crystal at rev-vdW-DF2's lattice (a = 3.954 Å), and is 6.8 Å thick, with its lowest 50% of atoms held. In rev-vdW-DF2's tests of this slab with Cl, CO and an adatom, a finer k-mesh than the energies' moved an energy of adsorption by up to 0.02 eV (1.5%), a wider cell (where the site was the same) by 0.03 eV (1.7%), and more held layers by 0.04 eV (2.7%), where the percentages are of those energies' mean size.", "method": "Plane-wave PAW DFT in our DFT code. rev-vdW-DF2 made the structures and vibrations, from starts that learned potentials proposed, and r²SCAN+rVV10, optB88-vdW and RPBE are single points on those structures. optB88-vdW is close kin to rev-vdW-DF2, so their agreement shows little, and RPBE has no dispersion, so it binds large fragments too weakly. A star marks what is adsorbed. Each fragment is alone in its cell on a clean face, where a film that grows is crowded and rough. Energies are electronic, with no zero-point energy unless they say so. The slab is Pt76, with its lowest 38 atoms held, in a cell of 1.29 nm² by 25 Å, with a dipole correction. Its k-mesh is 2×2 shifted for structures and 3×3 shifted for energies, which are extrapolated from a Gaussian smearing of 0.2 eV. Each energy had a search for lower electronic states. rev-vdW-DF2's also tested for a magnet, and the other methods have spin only where it found one. Wavenumbers are with the slab held still, so by the reduced mass the stretch of a bond to one of its atoms is too low, by up to about half where that atom is much the lighter. Reactants and products are each at their lowest found, and apart, from runs that aren't among those timed here. Atoms count as bonded within 1.22 times the sum of their covalent radii plus 0.1 Å, and hollows of different stacking aren't told apart.", "search": "The learned potential PET-MAD began 18 scans and 40 guesses with the bonds half made, and refined the lowest, which it also tried at 24 other places. Another learned potential climbed from 32 copies of the lowest tops. DFT tried 3 of the lowest paths, and a lower one may exist. Moves between sites and conformers are taken to be faster than the step. One calculator jumped between all these structures, which is the likely cause of any warning on its trajectory's energy.", "known_errors": ["Against 15 barriers of small molecules on Ru, Rh, Ir and NiAl, derived from measurements (three are those of functionals that match molecular beams, one of them RPBE), the mean absolute error was 0.41 eV (46% of the mean size) in rev-vdW-DF2, 0.50 (55%) in r²SCAN+rVV10, 0.35 (39%) in optB88-vdW and 0.16 (18%) in RPBE. On average rev-vdW-DF2 put the 7 from the gas 0.56 eV (77%) too low, the 5 splittings on the surface 0.29 eV (31%) too low and the 3 recombinations 0.28 eV (22%) too high. In rev-vdW-DF2, 29 differences between them of over 0.2 eV (0.87 on average) were 58% off, and 86% had the right sign. So rev-vdW-DF2 missed our pass mark (0.2 eV and 25%, with differences under 50% off and 85% right in sign). RPBE met it. Trends between faces are barely tested. No measured case had a halogen, a precursor or a large ligand, or was on Mo or a silicide.", "In all 26 whole reactions that were checked against tabulated enthalpies (of metal halides, carbonyls and RuO₄), all four methods put the way from the gaseous precursor to the film too far uphill, by a mean 1.6 to 1.9 eV a molecule (47% to 57% of the mean size). Their spread doesn't show this error, and how it's shared among the steps is unknown.", "A random 162 steps were searched again on PET-MAD alone, about three times as hard and from another seed. In rev-vdW-DF2 its top was over 0.1 eV lower (about 14% of a typical barrier) in 24, and that much higher in 11. Only 10 of the lower ones were converged saddles that lead to the products, and those were at most 0.5 eV lower.", "As a test of the program alone, VASP made r²SCAN+rVV10 single points on the same structures for 1099 steps of smaller fragments without spin. Its barriers differed from our DFT code's by a mean 0.004 eV (0.6% of their mean size), and by at most 0.03."], "outcome": "The top is a saddle that was converged on DFT's forces, with a negative curvature along its mode. DFT relaxations from its two sides gave the structures before and after it. Those could stop at 0.05 eV/Å, so either may be a shelf and no true minimum.", "top_above_the_reactants_eV": {"rev-vdW-DF2": 1.45, "r²SCAN+rVV10": 1.64, "optB88-vdW": 1.43, "RPBE": 1.52, "range": "0.21 eV, 14% of their mean size (0.21 eV without RPBE)"}, "reaction_energy_eV": {"rev-vdW-DF2": 0.6, "r²SCAN+rVV10": 0.63, "optB88-vdW": 0.61, "RPBE": 1.21, "range": "0.61 eV, 80% of their mean size (0.03 eV without RPBE)", "signs": "agree"}, "rates": {"about": "By transition-state theory, at kT/h over the highest in free energy of the top and the two sides, with no tunnelling, diffusion or count of equivalent paths. Where two fragments meet, a constant is per site, and is to be multiplied by both coverages. The adsorbate's atoms vibrate harmonically on a rigid slab, with imaginary modes and those under 50 cm⁻¹ raised to that, which understates the entropy of what is loosely bound.", "°C": [200, 300, 400], "forward": {"rev-vdW-DF2_zero_point_change_to_the_top_eV": -0.09, "rev-vdW-DF2_prefactor_over_the_top_at_300_°C_per_s": "1.4e+13", "log10_rate_constant_per_s": {"rev-vdW-DF2": [-1.5, 1.1, 3.0], "r²SCAN+rVV10": [-3.5, -0.5, 1.5], "optB88-vdW": [-1.2, 1.4, 3.1], "RPBE": [-2.2, 0.5, 2.4], "range": [2.3, 1.9, 1.6], "range_without_RPBE": [2.3, 1.9, 1.6]}}, "backward": {"rev-vdW-DF2_zero_point_change_to_the_top_eV": -0.06, "rev-vdW-DF2_prefactor_over_the_top_at_300_°C_per_s": "5.4e+13", "log10_rate_constant_per_s": {"rev-vdW-DF2": [5.2, 6.7, 7.8], "r²SCAN+rVV10": [3.5, 5.3, 6.6], "optB88-vdW": [5.6, 7.1, 8.1], "RPBE": [10.9, 11.5, 11.9], "range": [7.4, 6.2, 5.3], "range_without_RPBE": [2.1, 1.8, 1.5]}}}, "in_rev-vdW-DF2": {"apart": {"Al(N(CH3)3)*": "Al to 3 Pt", "Al*": "Al to 3 Pt", "N(CH3)3*": "N to 1 Pt"}, "along_the_path": {"before": {"eV_against_the_top_on_the_structures_mesh": -1.39, "parting_Al1–N6_Å": 1.99, "bonded": "Al to 3 Pt"}, "top": {"eV_against_the_top_on_the_structures_mesh": 0.0, "parting_Al1–N6_Å": 3.31, "bonded": "Al to 3 Pt"}, "after": {"eV_against_the_top_on_the_structures_mesh": -0.27, "parting_Al1–N6_Å": 4.01, "bonded": "Al to 3 Pt; N to 1 Pt"}}, "at_the_top": {"bonds_to_the_slab_Å": {"Al1–Pt(s)": [2.39, 2.39, 2.44]}, "own_bonds_Å": {"C2–N6": 1.46, "N6–C7": 1.46, "N6–C11": 1.46}, "bader_charge_e": 1.55, "bader_charges_e": {"Al1": 1.51, "C2": 0.32, "N6": -0.96, "C7": 0.31, "C11": 0.32}, "work_function_eV": {"clean": 5.95, "with_it": 4.87}, "d_band_centre_of_the_bonded_atoms_when_clean_eV": -2.18, "largest_move_of_a_slab_atom_Å": 0.13, "wavenumbers_cm-1": "82i 30 42 57 96 112 179 222 261 271 287 322 371 412 416 811 1014 1020 1031 1068 1078 1151 1246 1253 1377 1385 1414 1415 1416 1422 1436 1444 1454 2819 2832 2840 2924 2952 2957 2973 2997 3000", "structure_Å": "Al1 0.00 0.00 1.73; C2 3.59 1.62 3.42; H3 2.89 2.45 3.22; H4 4.04 1.77 4.43; H5 4.39 1.66 2.67; N6 2.88 0.35 3.32; C7 1.83 0.27 4.32; H8 1.13 1.11 4.20; H9 2.23 0.31 5.36; H10 1.28 -0.68 4.22; C11 3.79 -0.79 3.45; H12 4.26 -0.83 4.46; H13 4.59 -0.71 2.69; H14 3.25 -1.73 3.27; Pt(s) -1.78 -0.21 0.07; Pt(s) 0.92 -1.41 0.03; Pt(s) 0.57 1.58 0.03"}}, "run_times": ["a search for a fragment's poses with the learned potential PET-MAD (90 atoms): 676 s on 16 vCPUs (AMD EPYC).", "a search for a step's saddles with the learned potential PET-MAD (90 atoms): 1,997 s on 16 vCPUs (Intel Xeon).", "rev-vdW-DF2 search for a saddle and its ends in our DFT code, with the learned potential PET-MAD choosing the steps, 2 runs (90 atoms): 938 to 1,354 s each on 16 vCPUs (AMD EPYC).", "rev-vdW-DF2 relaxation of a slab in our DFT code (76 atoms): 85 s on 16 vCPUs (Intel Xeon).", "rev-vdW-DF2 single point on a slab in our DFT code, with a search for lower electronic states, 3 runs (76 to 90 atoms): 26 to 538 s each on 16 vCPUs (AMD EPYC).", "r²SCAN+rVV10 single point on a slab in our DFT code, with a search for lower electronic states, 2 runs (76 to 90 atoms): 201 to 476 s each on 16 vCPUs (AMD EPYC, Intel Xeon).", "optB88-vdW single point on a slab in our DFT code, with a search for lower electronic states, 2 runs (76 to 90 atoms): 106 to 108 s each on 16 vCPUs (AMD EPYC).", "RPBE single point on a slab in our DFT code, with a search for lower electronic states, 2 runs (76 to 90 atoms): 88 to 95 s each on 16 vCPUs (AMD EPYC, Intel Xeon).", "searches for saddles and their ends with a learned potential, and not DFT (90 atoms): 34 s on one shared H100.", "rev-vdW-DF2 force constants of an adsorbate by finite differences in our DFT code, 3 runs (90 atoms): 817 to 1,439 s each on 16 vCPUs (AMD EPYC, Intel Xeon)."]}